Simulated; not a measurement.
{"formula": "Y3Cu2Au", "space_group": "P-3m1", "property": "Bader charges", "method": {"name": "r²SCAN, with Bader's analysis of the density", "program": "our DFT code", "known_error": "In our tests on over 100 crystals, our DFT code's and VASP's mean charges of an element differed by 0.01 e in the median, and by about 0.3 e at most, in perchlorates, where our DFT code's match a calculation with all the electrons."}, "notes": ["Sites are numbered by element in the order of the structure's list, and are given only where an element's atoms differ by 0.05 e or more.", "A Bader charge is not an oxidation state: in a salt it's usually smaller, and in an alloy it also counts how the atoms share the space.", "Our own script averages the atoms' charges, and gives any maximum of the density on a bond between two like atoms of a non-metal or metalloid to those atoms.", "Electrons between the atoms, as in an electride, count as an atom's unless the density has a maximum there.", "The values leave out spin–orbit coupling."], "values": {"mean_charges_e": {"Y": 1.59, "Cu": -1.37, "Au": -2.03}, "charges_of_unlike_sites_e": {"Y1": 1.6, "Y2": 1.54, "Y3": 1.64, "Cu1": -1.51, "Cu2": -1.21, "Cu3": -1.39}, "mean_basin_volumes_Å3": {"Y": 16.3, "Cu": 24.5, "Au": 31.8}}, "structure": {"cell": {"a": 4.96, "c": 12.185}, "sites": [["Y", "2c", 0, 0, 0.2451], ["Y", "2d", "1/3", "2/3", 0.0802], ["Y", "2d", "1/3", "2/3", 0.5843], ["Cu", "1a", 0, 0, 0], ["Cu", "1b", 0, 0, 0.5], ["Cu", "2d", "1/3", "2/3", 0.8389], ["Au", "2d", "1/3", "2/3", 0.333]], "relaxed_in": "r²SCAN", "starting_structure": "a calculated one from the Alexandria database"}, "ground_state": {"method": "r²SCAN", "program": "our DFT code", "energy_above_hull_meV_per_atom": 28, "magnetic_order": "none"}, "run_times": {"this_property": ["Our DFT code, r²SCAN single point with Bader charges (12 atoms, 400 k-points): 35 s on 4 vCPUs (Intel Xeon)."]}}